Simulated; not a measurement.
{"formula": "BaSr3Ir", "space_group": "Cmc2_1", "property": "orbital make-up of the electronic states", "method": {"name": "r²SCAN+rVV10, with Löwdin's projections of the states", "program": "our DFT code", "known_error": "In our tests on 61 crystals, our DFT code and VASP agreed within 0.05 eV on a centre and 1 point on a share nine times in ten, but another choice of orbitals often changes a share by 10 to 60% of itself, and typically moves a centre by 0.1 eV, or by 0.3 for an early metal's d and 0.7 for a metal's p."}, "notes": ["Our DFT code projects the states on free atoms' orbitals, made orthogonal by Löwdin's method, and our own script averages over energy, so counts and shares are approximate.", "The values leave out spin–orbit coupling."], "caution": "Some of these results are doubtful; see the notes after them.", "values": {"filled_shells": null, "shares_at_the_fermi_level_percent": null}, "structure": {"cell": {"a": 8.526, "b": 15.024, "c": 7.113}, "sites": [["Ba", "4a", 0, 0.0872, 0], ["Sr", "4a", 0, 0.4101, 0.4315], ["Sr", "8b", 0.2462, 0.3248, 0.9637], ["Ir", "4a", 0, 0.244, 0.2102]], "relaxed_in": "r²SCAN+rVV10", "starting_structure": "a calculated one from the Open Quantum Materials Database"}, "ground_state": {"method": "r²SCAN+rVV10", "program": "our DFT code", "energy_above_hull_meV_per_atom": 14, "magnetic_order": "ferromagnetic", "kind_of_order_is_decided_in_this_method": false}, "notes_on_the_results": {"notes": ["A run for this analysis departs from the ground state's: a moment differs by 0.29 μB. So one of the two isn't converged, or they are in different states. For that reason its figures, which follow, don't count as the crystal's values. Filled states per atom, of the shells that this analysis covers, with their centre, and in brackets their mean energies around the 10% and the 90% mark: Ba 5p, 6.0 electrons at −14.12 eV (−14.24 to −14.04); Ir 5d, 8.9 electrons at −1.80 eV (−2.03 to −1.38). Energies are from the Fermi level, and states are counted down to −12 eV, or −17 for Ba 5p. A shell may have gaps between its marks, and a little weight in a distant band can pull either one far out.", "A run for this analysis departs from the ground state's: a moment differs by 0.29 μB. So one of the two isn't converged, or they are in different states. For that reason its figures, which follow, don't count as the crystal's values. States at the Fermi level, per eV and per atom of each element: Ba 5d 0.630, Sr 4d 0.455 and Ir 5d 0.120. So the states there are 23% Ba 5d, 49% Sr 4d, 4% Ir 5d and 24% in other orbitals. The d shells of Ba and Sr are wide enough to take in part of their neighbours' states, so their shares can be too high. All the states, of both spins, per eV and atom: 0.559 at the Fermi level. Below it they average 0.776 over 0.3 eV and 0.762 over 1.5 eV, and above it 0.543 and 0.984. Within 1.5 eV of the Fermi level, and averaged over about 0.1 eV, that density is highest (1.63) at +1.35 eV. It is lowest (0.45) at −1.05 eV.", "The remaining notes are on the crystal's structure and ground state.", "The magnetic order is undecided, since no order with opposed spins was tried. DFT often gives a metal weak moments that the real one lacks, so this one's may not be real."]}, "run_times": {"this_property": ["Our DFT code, r²SCAN+rVV10 single point with density of states, 4 runs (10 atoms, 9×9×9 k-mesh for the density of states, spin-polarised): from 3.2 min (5×5×5 k-mesh) to 6.5 min (8×8×8 k-mesh) on 16 vCPUs (AMD EPYC), summing to 21 min.", "Of these, the runs added for the analysis of the shells (methods run: r²SCAN+rVV10) used 3.0 vCPU-hours.", "Of these, the runs added for the analysis of the Fermi level (methods run: r²SCAN+rVV10) used 2.6 vCPU-hours.", "A calculation may also rest on runs that weren't added for it."]}}